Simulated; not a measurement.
{"formula": "InAs", "space_group": "F-43m", "property": "an insulator's gap by self-consistent GW, with excitons in the screening", "method": {"name": "QSGW with the vertex, starting from the crystal as relaxed in r²SCAN+rVV10", "program": "VASP 6.6.1; our DFT code", "as_run": ["QSGW with the vertex, by VASP on top of our DFT code's G₀W₀, on the structure that r²SCAN+rVV10 relaxed in our DFT code, without spin–orbit coupling or phonons. Starting from HSE06, the levels and orbitals are iterated in both G and the screening, first plainly and then with the attraction between electrons and holes in the screening."], "by_quantity": ["band gap, least direct gap: QSGW with the vertex"], "in_general": "Quasiparticle self-consistent GW, with a vertex that adds the attraction between electrons and holes to its screening, and so removes most of plain QSGW's excess. A like method missed measured gaps by 0.3 eV on average over 101 crystals (Großmann and colleagues, 2025). Spin–orbit coupling and phonons, which both narrow gaps, are left out. Our DFT code calculates the first step and VASP the further cycles. Our own scripts extrapolate the first step in plane waves and k-points, add the cycles' change, corrected for their coarse mesh, and interpolate onto denser bands."}, "notes": ["QSGW with the vertex, by VASP on top of our DFT code's G₀W₀, on the structure that r²SCAN+rVV10 relaxed in our DFT code, without spin–orbit coupling or phonons. Starting from HSE06, the levels and orbitals are iterated in both G and the screening, first plainly and then with the attraction between electrons and holes in the screening.", "Spin–orbit coupling on In can narrow the gap by tenths of an eV or more where its p or d states form a band edge, above all a degenerate one."], "values": {"band_gap_by_QSGW_with_the_vertex_in_eV": 0.45, "least_direct_gap_by_QSGW_with_the_vertex_in_eV": 0.45}, "structure": {"cell": {"a": 6.083}, "sites": [["In", "4a", 0, 0, 0], ["As", "4c", 0.25, 0.25, 0.25]], "relaxed_in": "r²SCAN+rVV10", "starting_structure": "a measured one from the Crystallography Open Database"}, "notes_on_the_results": {"notes": ["Band gap by QSGW with the vertex: 0.45 eV, direct, at Γ.", "Between the two edge states HSE06 gives a gap of 0.43 eV, one step of GW from it gives 0.51, QSGW gives 0.54 and QSGW with the vertex gives 0.45.", "Convergence: the first step is our DFT code's, extrapolated in its k-mesh and basis. What the cycles add to it is VASP's, on 64 k-points with the screening cut off at 100 eV. A cutoff of 180 eV with more empty bands iterated, on a coarser mesh, changes that by −0.04 eV, which is included. The vertex's step is from 64 k-points, with 9 filled bands and 17 empty ones. The numerical error is about ±0.09 eV, its largest part from the first step's extrapolations."], "on_the_method": {"caveats": ["The vertex's step is from 64 k-points, with 9 filled bands and 17 empty ones. The numerical error is about ±0.09 eV, its largest part from the first step's extrapolations."], "uncertainty_of_the_calculation": {"band gap": "0.09 eV"}}}, "run_times": {"this_calculation": ["Our DFT code, G₀W₀@HSE06 quasiparticle energies with their ground state, 3 runs (2 atoms, 142 bands, 100 eV screening cutoff): from 24 s (2×2×2 k-mesh) to 9.2 min (7×7×7 k-mesh) on 4 vCPUs (Intel Xeon), summing to 12 min.", "Our DFT code, G₀W₀@HSE06 quasiparticle energies with their ground state, 3 runs (2 atoms, 2×2×2 k-mesh): from 72 s (554 bands, 260 eV screening cutoff) to 4.1 min (1,896 bands, 600 eV screening cutoff) on 16 vCPUs (Intel Xeon), summing to 6.6 min.", "Our DFT code, r²SCAN+rVV10 single point with band energies, 2 runs (2 atoms, 7×7×7 k-mesh): 2 s (bands at 3 k-points) and 7 s (bands at 19 k-points) on 4 vCPUs (Intel Xeon)."]}}